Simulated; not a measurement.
{"formula": "BiMgSe2I", "space_group": "C2/m", "property": "band gap", "method": {"name": "HSE06, without phonons or spin–orbit coupling, but for the values that name the coupling", "program": "dft", "known_error": "In our tests on 56 compounds of Tl, Pb or Bi, HSE06 without spin–orbit coupling missed the measured gap by 0.5 eV on average, and was usually too wide."}, "notes": ["HSE06's band edges were sought on its k-mesh, at points where the ground state's bands lie at or near their edges, and where its own levels pointed to a narrower gap. So a place that symmetry doesn't fix is usually taken from those bands, and is only rough.", "The change that spin–orbit coupling makes to the gap is from HSE06 made self-consistent with it.", "In our tests on 16 gaps under 4 eV, HSE06 with the coupling was 0.2 eV narrower than measured on average, and it can be 1 eV narrower in an ionic crystal.", "Coordinates of k are in the reciprocal axes of the conventional cell."], "values": {"band_gap_eV": 2.37, "gap_type": "direct", "valence_top_at": "near k = (0.63, 0, −0.03)", "conduction_bottom_at": "near k = (0.63, 0, −0.03)", "least_direct_gap_eV": 2.37, "band_gap_with_spin_orbit_eV": 1.78, "least_direct_gap_with_spin_orbit_eV": 1.78}, "structure": {"cell": {"a": 13.421, "b": 4.116, "c": 10.134, "beta": 91.46}, "sites": [["Bi", "4i", 0.2901, 0, 0.1898], ["Mg", "2a", 0, 0, 0], ["Mg", "2c", 0, 0, 0.5], ["Se", "4i", 0.0719, 0, 0.756], ["Se", "4i", 0.3629, 0, 0.943], ["I", "4i", 0.3629, 0, 0.5719]], "relaxed_in": "r²SCAN+rVV10", "starting_structure": "a calculated one, made by putting other elements into a structure from the Materials Project or the Crystallography Open Database and relaxing it with the learned potential PET-OMat"}, "ground_state": {"method": "r²SCAN+rVV10", "program": "dft", "energy_above_hull_meV_per_atom": 0, "band_gap_eV": 2.03, "band_gap_with_spin_orbit_eV": 1.45, "magnetic_order": "none"}, "run_times": {"this_property": ["HSE06 single point with band energies, 2 runs (10 atoms): 11 s (15 k-points, bands at 4 k-points) and 47 s (48 k-points, bands at 5 k-points) on 16 vCPUs (Intel Xeon).", "HSE06+SOC single point with band energies (10 atoms, 15 k-points, bands at 4 k-points): 1.9 min on 16 vCPUs (Intel Xeon).", "Together these used 45 vCPU-minutes."]}}